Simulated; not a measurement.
{"formula": "Zr2OS3", "space_group": "C2/m", "property": "orbital make-up of the electronic states", "method": {"name": "r²SCAN, with Löwdin's projections of the states", "program": "our DFT code", "known_error": "In our tests on 61 crystals, our DFT code and VASP agreed within 0.05 eV on a centre and 1 point on a share nine times in ten, but another choice of orbitals often changes a share by 10 to 60% of itself, and typically moves a centre by 0.1 eV, or by 0.3 for an early metal's d and 0.7 for a metal's p."}, "notes": ["Our DFT code projects the states on free atoms' orbitals, made orthogonal by Löwdin's method, and our own script averages over energy, so counts and shares are approximate.", "A shell's centre is the mean energy of the middle 80% of its filled states, over all its element's atoms, and its marks are the means around their 10% and 90% points. Its count includes its share of the bonds, so a formally empty shell has one too.", "What a shell has below the lowest energy that is counted, as in the 2s bands of N, O and F, is left out, so its count can be short.", "Energies are from the valence-band top, and states are counted down to −12 eV. A shell may have gaps between its marks, so its centre is a mean and needn't be a level. Weight in a distant band can pull a mark far out, and the centre too.", "The shares of the highest filled and the lowest empty state are means over any states that are degenerate with them. Those within 0.3 eV can differ, since a flatter band nearby can outweigh that state.", "The rest of the states lies in shells that aren't named, such as most elements' outer s, or in no orbital, as between the atoms. Most metals' empty p shells aren't projected on, so their neighbours' counts and shares take in part of that weight.", "The remaining notes are on the crystal's structure and ground state.", "The gap in r²SCAN is typically 20 to 30% too narrow, by our tests."], "values": {"filled_shells": {"Zr 4d": {"electrons_per_atom": 2.2, "centre_eV": -3.49, "lower_mark_eV": -5.7, "upper_mark_eV": -1.4}, "O 2p": {"electrons_per_atom": 4.9, "centre_eV": -4.84, "lower_mark_eV": -5.9, "upper_mark_eV": -2.3}, "S 3p": {"electrons_per_atom": 4.6, "centre_eV": -2.53, "lower_mark_eV": -4.4, "upper_mark_eV": -1.0}}, "shares_within_0.3_eV_of_the_valence_band_top_percent": {"S 3p": 84, "Zr 4d": 11, "O 2p": 1, "the rest": 3}, "shares_within_0.3_eV_of_the_conduction_band_bottom_percent": {"Zr 4d": 77, "S 3p": 12, "O 2p": 5, "the rest": 6}, "shares_of_the_highest_filled_state_percent": {"S 3p": 86, "Zr 4d": 10, "O 2p": 1, "the rest": 3}, "shares_of_the_lowest_empty_state_percent": {"Zr 4d": 81, "S 3p": 10, "O 2p": 4, "the rest": 5}}, "structure": {"cell": {"a": 14.37, "b": 3.705, "c": 9.599, "beta": 117.14}, "sites": [["Zr", "4i", 0.0967, 0, 0.4405], ["Zr", "4i", 0.3541, 0, 0.188], ["O", "4i", 0.0698, 0, 0.6446], ["S", "4i", 0.1559, 0, 1.0009], ["S", "4i", 0.2749, 0, 0.3806], ["S", "4i", 0.4512, 0, 0.7602]], "relaxed_in": "r²SCAN", "starting_structure": "a calculated one from the Alexandria database"}, "ground_state": {"method": "r²SCAN", "program": "our DFT code", "energy_above_hull_meV_per_atom": 81, "magnetic_order": "none"}, "run_times": {"this_property": ["Our DFT code, r²SCAN single point with density of states (12 atoms, 7×7×7 k-mesh, 16×16×16 k-mesh for the density of states): 61 s on 16 vCPUs (AMD EPYC)."]}}